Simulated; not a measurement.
{"formula": "Zr3NbS8", "space_group": "R-3m", "property": "relaxed structure and formation energy", "method": {"name": "r²SCAN+rVV10", "program": "dft", "known_error": "On layered crystals in our tests, it missed measured formation enthalpies by 0.08 eV per atom and volumes by 1.9% on average. Its competing phases and elements may have used any of our builds. Put on one zero, their energies agreed within 0.13 meV per atom in nine of ten, but about one magnetic run in fifty ended in another state."}, "notes": ["The hull is built from a list of measured and predicted phases of these elements, in the same method. Most of those were relaxed by a learned potential and then loosely by DFT, which in a few left the potential's cell as it was.", "In our tests the cohesive energies of 22 transition metals missed by 0.4 eV per atom on average, and a compound carries its elements' errors in proportion.", "The states at the Fermi level are averaged over about 0.1 eV.", "A label such as S1 counts that element's sites, in the structure's order.", "The formation energy is relative to ω-Zr (lower in r²SCAN+rVV10 than its usual form), bcc Nb and orthorhombic S₈.", "Our list of phases has no other structure of this formula, so none was compared."], "caution": "Some of these results are doubtful; see the notes after them.", "structure": {"cell": {"a": 7.211, "c": 17.907}, "sites": [["Zr", "9d", 0.5, 0, 0.5], ["Nb", "3b", 0, 0, 0.5], ["S", "6c", 0, 0, 0.2489], ["S", "18h", 0.1622, 0.8378, 0.5815]], "relaxed_in": "r²SCAN+rVV10", "before_relaxation": {"source": "a calculated one from the Alexandria database", "space_group": "C2/m", "cell": {"a": 12.502, "b": 7.208, "c": 8.014, "beta": 122.2}, "sites": [["Zr", "2a", 0, 0, 0], ["Zr", "4e", 0.25, 0.25, 0], ["Nb", "2b", 0, 0.5, 0], ["S", "4i", 0.2422, 0, 0.2214], ["S", "4i", 0.2636, 0, 0.7813], ["S", "8j", 0.0064, 0.2572, 0.7812]]}}, "values": {"formation_energy_eV_per_atom": -1.601, "energy_above_hull_meV_per_atom": 53, "cohesive_energy_eV_per_atom": 5.71, "band_gap_eV": 0.0, "states_at_fermi_level_per_eV_per_atom": 0.24, "unenhanced_sommerfeld_coefficient_mJ_per_K2_per_mol_of_atoms": 0.57, "density_g_per_cm3": 3.85, "volume_Å3_per_atom": 22.4, "magnetic_order": "antiferromagnetic", "kind_of_order_is_decided_in_this_method": true, "net_moment_μB_per_formula_unit": 0.0, "dimensions_of_bonding": 2, "is_polar": false, "nearest_neighbours_Å": {"Nb–S": 2.5, "Zr–S": 2.55}, "neighbours": {"Zr": "6 S (2 at 2.55 and 4 at 2.57 Å) [ZrS₆ octahedron]", "Nb": "6 S at 2.50 Å [NbS₆ octahedron]", "S1": "3 Zr at 2.55 Å", "S2": "1 Nb at 2.50 Å and 2 Zr at 2.57 Å"}, "shortest_distances_of_other_pairs_Å": {"Zr–Zr": 3.61, "Zr–Nb": 3.61}, "lowest_mixture_of_other_formulas": [{"formula": "ZrS2", "space_group": "P-3m1", "share_of_atoms": 0.73, "formation_energy_eV_per_atom": -1.796, "structure_is_from": "the Materials Project"}, {"formula": "Nb25S48", "space_group": "Cm", "share_of_atoms": 0.243, "formation_energy_eV_per_atom": -1.252, "structure_is_from": "the Materials Project"}, {"formula": "ZrS3", "space_group": "P2_1/m", "share_of_atoms": 0.027, "formation_energy_eV_per_atom": -1.439, "structure_is_from": "the Materials Project"}], "energy_above_that_mixture_meV_per_atom": 53}, "notes_on_the_results": {"notes": ["DFT reaches this structure both by itself and after a learned potential has taken the relaxation's first steps. No distortion of lower symmetry was looked for, except any that an order of spins or orbitals brings, so the crystal may be unstable against one.", "The crystal's relaxation began in space group C2/m with 12 atoms in the primitive cell, and ended within 0.03 Å of the higher symmetry of space group R-3m.", "Through its 6 S, Zr shares edges with 4 Zr and 2 Nb. Through its 6 S, Nb shares edges with 6 Zr.", "The strongest bonds, judged by their lengths, form layers, and the shortest contact between those is S–S at 3.65 Å.", "DFT often gives a metal weak moments that the real one lacks, so this one's may not be real.", "Its Fermi level lies about 0.4 eV above a gap of about 0.6 eV, with 2 electrons between them for every 24 atoms."]}, "run_times": {"relaxation_and_ground_state": ["The learned potential PET-MAD, first guess at the structure, which DFT may not use (12 atoms): 11 s on 4 vCPUs (AMD EPYC).", "r²SCAN+rVV10 single point, 2 runs (12 atoms, 36 k-points, spin-polarised): 14 s each on 4 vCPUs (AMD EPYC).", "r²SCAN+rVV10 single point, 11 runs (light settings): from 7 s (12 atoms, 5×5×5 k-mesh) to 31 s (24 atoms, 64 k-points, spin-polarised) on 16 vCPUs (AMD EPYC), summing to 2.8 min.", "r²SCAN+rVV10 relaxation, 10 runs: from 11 s (12 atoms, 60 k-points, spin-polarised, 3 steps) to 46 s (24 atoms, 192 k-points, spin-polarised, 4 steps) on 16 vCPUs (AMD EPYC), summing to 4.6 min.", "r²SCAN+rVV10 single point (24 atoms, 64 k-points, spin-polarised, light settings): 52 s on 16 vCPUs (AMD EPYC).", "r²SCAN+rVV10 single point with band energies (24 atoms, 192 k-points, bands at 149 k-points, spin-polarised): 68 s on 16 vCPUs (AMD EPYC).", "Together these used 2.5 vCPU-hours."]}}